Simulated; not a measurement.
{"formula": "RhAu2Zn6", "space_group": "C2/m", "property": "orbital make-up of the electronic states", "method": {"name": "r²SCAN, with Löwdin's projections of the states", "program": "our DFT code", "known_error": "In our tests on 61 crystals, our DFT code and VASP agreed within 0.05 eV on a centre and 1 point on a share nine times in ten, but another choice of orbitals often changes a share by 10 to 60% of itself, and typically moves a centre by 0.1 eV, or by 0.3 for an early metal's d and 0.7 for a metal's p."}, "notes": ["Our DFT code projects the states on free atoms' orbitals, made orthogonal by Löwdin's method, and our own script averages over energy, so counts and shares are approximate.", "A shell's centre is the mean energy of the middle 80% of its filled states, over all its element's atoms, and its marks are the means around their 10% and 90% points. Its count includes its share of the bonds, so a formally empty shell has one too.", "In our tests against measurement (in arXiv:1505.05245 and arXiv:2007.11150), r²SCAN put the d states of Zn and Cd 1.6 to 3.2 eV too high.", "Energies are from the Fermi level, and states are counted down to −12 eV, or −17 for Zn 3d. A shell may have gaps between its marks, so its centre is a mean and needn't be a level. Weight in a distant band can pull a mark far out, and the centre too.", "Densities of states are of both spins, and are converged to about 5%, except beside narrow peaks and in dips. Those at the Fermi level are averaged over about 0.1 eV, so beside a steep edge they take in its tail.", "These states are calculated without spin–orbit coupling, which would split Au 5d."], "caution": "Some of these results are doubtful; see the notes after them.", "structure": {"cell": {"a": 9.022, "b": 3.819, "c": 8.232, "beta": 112.97}, "sites": [["Rh", "2a", 0, 0, 0], ["Au", "4i", 0.3268, 0, 0.4231], ["Zn", "4i", 0, 0, 0.672], ["Zn", "4i", 0.3315, 0, 0.099], ["Zn", "4i", 0.3464, 0, 0.7886]], "relaxed_in": "r²SCAN", "starting_structure": "a calculated one from the Alexandria database"}, "values": {"filled_shells": {"Rh 4d": {"electrons_per_atom": 8.9, "centre_eV": -2.44, "lower_mark_eV": -4.9, "upper_mark_eV": -1.1}, "Au 5d": {"electrons_per_atom": 9.8, "centre_eV": -5.3, "lower_mark_eV": -7.4, "upper_mark_eV": -3.7}, "Zn 3d": {"electrons_per_atom": 10.0, "centre_eV": -7.75, "lower_mark_eV": -8.3, "upper_mark_eV": -6.9}}, "states_at_the_fermi_level_per_eV_per_atom": 0.23, "mean_states_per_eV_per_atom_in_ranges_from_the_fermi_level": {"−1.5 to 0 eV": 0.32, "−0.3 to 0 eV": 0.24, "0 to 0.3 eV": 0.23, "0 to 1.5 eV": 0.23}, "shares_at_the_fermi_level_percent": {"Rh 4d": 20, "Au 5d": 4, "Zn 3d": 2, "the rest": 75}, "states_at_the_fermi_level_per_eV_per_atom_of_its_element": {"Rh 4d": 0.42, "Au 5d": 0.043, "Zn 3d": 0.006}}, "ground_state": {"method": "r²SCAN", "program": "our DFT code", "energy_above_hull_meV_per_atom": 6, "magnetic_order": "none"}, "notes_on_the_results": {"notes": ["Within 1.5 eV of the Fermi level the density of states, per eV and atom and averaged over about 0.1 eV, is highest (0.46) at −1.20 eV. Within 1.5 eV of the Fermi level it is lowest (0.20) at the upper end of that range.", "The rest of the states lies in shells that aren't named, such as most elements' outer s, or in no orbital, as between the atoms. At the Fermi level it is so large that the named shells are a poor description. Most metals' empty p shells aren't projected on, so their neighbours' counts and shares take in part of that weight."]}, "run_times": {"this_property": ["Our DFT code, r²SCAN single point with density of states (9 atoms, 11×11×11 k-mesh, 19×19×19 k-mesh for the density of states): 96 s on 16 vCPUs (AMD EPYC)."]}}